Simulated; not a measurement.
{"formula": "BaSr3Ni", "space_group": "Pm-3m", "property": "relaxed structure and formation energy", "method": {"name": "r²SCAN", "program": "dft", "known_error": "On magnetic metals in our tests, it missed measured formation enthalpies by 0.08 eV per atom and volumes by 2% on average. Its competing phases and elements may have used any of our builds. Put on one zero, their energies agreed within 0.13 meV per atom in nine of ten, but about one magnetic run in fifty ended in another state."}, "notes": ["A learned potential took the relaxation's first steps, and DFT finished it. No distortion of lower symmetry was looked for, except any that an order of spins or orbitals brings, so the crystal may be unstable against one.", "The hull is built from a list of measured and predicted phases of these elements, in the same method. Most of those were relaxed by a learned potential and then loosely by DFT, which in a few left the potential's cell as it was.", "In our tests the cohesive energies of 22 transition metals missed by 0.4 eV per atom on average, and a compound carries its elements' errors in proportion.", "The states at the Fermi level are averaged over about 0.1 eV.", "r²SCAN can give a metal moments that are too large, or that the real one lacks, and can choose the wrong order."], "structure": {"cell": {"a": 6.094}, "sites": [["Ba", "1a", 0, 0, 0], ["Sr", "3c", 0, 0.5, 0.5], ["Ni", "1b", 0.5, 0.5, 0.5]], "relaxed_in": "r²SCAN", "before_relaxation": {"source": "a calculated one from the Alexandria database", "space_group": "Pm-3m", "cell": {"a": 6.063}, "sites": [["Ba", "1a", 0, 0, 0], ["Sr", "3c", 0, 0.5, 0.5], ["Ni", "1b", 0.5, 0.5, 0.5]]}}, "values": {"formation_energy_eV_per_atom": 0.053, "energy_above_hull_meV_per_atom": 77, "cohesive_energy_eV_per_atom": 2.36, "band_gap_eV": 0.0, "states_at_fermi_level_per_eV_per_atom": 0.69, "unenhanced_sommerfeld_coefficient_mJ_per_K2_per_mol_of_atoms": 1.63, "density_g_per_cm3": 3.37, "volume_Å3_per_atom": 45.26, "magnetic_order": "ferromagnetic", "kind_of_order_is_decided_in_this_method": true, "net_moment_μB_per_formula_unit": 0.37, "dimensions_of_bonding": 3, "is_polar": false, "nearest_neighbours_Å": {"Sr–Ni": 3.05, "Ba–Sr": 4.31}, "neighbours": {"Ba": "12 Sr at 4.31 Å [cuboctahedron]", "Sr": "2 Ni at 3.05 Å (180° apart), 4 Ba at 4.31 Å and 8 Sr at 4.31 Å", "Ni": "6 Sr at 3.05 Å [octahedron]"}, "lowest_mixture_of_other_formulas": [{"formula": "BaSr17", "space_group": "C2/m", "share_of_atoms": 0.466, "formation_energy_eV_per_atom": -0.006, "structure_is_by_analogy": true}, {"formula": "Sr2Ni3", "space_group": "P-3m1", "share_of_atoms": 0.333, "formation_energy_eV_per_atom": -0.048, "structure_is_from": "OQMD"}, {"formula": "Ba13Sr2", "space_group": "P-1", "share_of_atoms": 0.201, "formation_energy_eV_per_atom": -0.022, "structure_is_from": "Alexandria"}], "energy_above_that_mixture_meV_per_atom": 77}, "notes_on_the_results": {"notes": ["The formation energy is relative to bcc Ba, fcc Sr (ferromagnetic in r²SCAN, unlike the real metal; the moments lower that metal by about 8 meV per Sr atom) and ferromagnetic fcc Ni.", "Another structure of this formula, one from OQMD in space group I4mm, lies 32 meV per atom below the crystal. That structure has a formation energy of 0.021 eV per atom and 46.1 Å³ per atom, and is listed with 5 atoms in its primitive cell. On its own mesh of k-points, that structure's gap is zero in r²SCAN."]}, "run_times": {"relaxation_and_ground_state": ["The learned potential PET-OMat, first guess at the structure, which DFT may not use (5 atoms): 6 s on 4 vCPUs (Intel Xeon).", "r²SCAN single point, 6 runs: from 9 s (5 atoms, 256 k-points, light settings) to 42 s (10 atoms, 128 k-points, spin-polarised, light settings) on 4 vCPUs (Intel Xeon), summing to 2.4 min.", "r²SCAN single point (20 atoms, 64 k-points, spin-polarised, light settings): 47 s on 16 vCPUs (Intel Xeon).", "r²SCAN relaxation, 3 runs (5 atoms, 4 steps): from 16 s (256 k-points) to 31 s (256 k-points, spin-polarised) on 4 vCPUs (Intel Xeon), summing to 68 s.", "r²SCAN relaxation (5 atoms, 500 k-points, spin-polarised, 4 steps): 11 s on 16 vCPUs (Intel Xeon).", "r²SCAN single point with band energies (5 atoms, 500 k-points, bands at 72 k-points, spin-polarised): 11 s on 16 vCPUs (Intel Xeon).", "Together these used 33 vCPU-minutes."]}}